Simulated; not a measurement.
{"formula": "CaLa2B10O19", "space_group": "C2", "property": "surface energy and band edges", "of": {"face": "(1 1 1)", "terminations": ["BO (out of BO2), with O at 0.60 Å beneath it as cut", "B, with O (out of BO2) at 0.16 Å and O at 0.36 Å beneath it as cut"]}, "method": {"name": "r²SCAN on a slab", "program": "dft"}, "notes": ["The cut isn't flat, but goes round some atoms.", "The cut breaks 8.7 B–O (1.45 to 1.52 Å), 7.2 La–O (2.65 to 2.83 Å) and 1.4 Ca–O (2.46 Å) bonds per nm², for the two new faces together.", "The slab's two sides differ, so its energy and stress are their means, and any pair of numbers is in the order of the terminations.", "The slab is bare and stoichiometric. A learned potential (PET-OMat) chose its cut.", "The remaining notes are on the crystal's structure and ground state.", "The gap in r²SCAN is typically 20 to 30% too narrow, by our tests."], "caution": "Some of these results are doubtful; see the notes after them.", "values": {"mean_surface_energy_J_per_m2": null, "ionisation_energy_eV": null, "electron_affinity_eV": null}, "structure": {"cell": {"a": 11.046, "b": 6.572, "c": 9.118, "beta": 91.44}, "sites": [["Ca", "2a", 0, -0.0035, 0], ["La", "4c", 0.1625, 0.184, 0.6417], ["B", "4c", 0.0384, 0.5083, 0.3383], ["B", "4c", 0.0663, 0.877, 0.3735], ["B", "4c", 0.1151, 0.7452, 0.7706], ["B", "4c", 0.1726, 0.1973, 0.2916], ["B", "4c", 0.2325, 0.2059, 0.0285], ["O", "2b", 0, 0.9503, 0.5], ["O", "4c", 0.0164, 0.8937, 0.7539], ["O", "4c", 0.0708, 0.3088, 0.366], ["O", "4c", 0.0728, 0.5389, 0.7231], ["O", "4c", 0.1104, 0.6629, 0.3872], ["O", "4c", 0.1451, 0.1838, 0.1354], ["O", "4c", 0.1488, 0.7398, 0.9273], ["O", "4c", 0.1772, 0.997, 0.363], ["O", "4c", 0.1943, 0.1853, 0.8886], ["O", "4c", 0.2164, 0.8092, 0.6809]], "relaxed_in": "r²SCAN", "starting_structure": "a measured one from the Crystallography Open Database", "slab": {"atoms": 160, "thickness_A": 23.9, "surface_cell": {"a": 6.43, "b": 11.24, "gamma": 73.6}}}, "ground_state": {"method": "r²SCAN", "program": "dft", "energy_above_hull_meV_per_atom": 0, "magnetic_order": "none"}, "notes_on_the_results": {"notes": ["As cut, the slab has an electric field inside, from a polar cut or from charge that passes between its sides, and it wasn't relaxed. Another termination of this face needn't have one. Such a field tilts a slab's levels, and makes its energy depend on its thickness. So its figures are unreliable, and none is given as a value."], "on_the_method": {"known_error": "None applies, since it gives no value."}}, "run_times": {"this_property": ["The learned potential PET-OMat, first guess at the structure, which DFT may not use (32 atoms): 12 s on 4 vCPUs (AMD EPYC).", "The learned potential PET-OMat, screening and relaxations of candidate slabs, 4 runs (at most 128 atoms): from 3.9 min (1 face) to 24 min (13 faces) on 16 vCPUs (AMD EPYC), summing to 45 min.", "r²SCAN single point, 16 runs: from 17 s (64 atoms, 24 k-points) to 15 min (192 atoms, 45 k-points, cell with vacuum) on 16 vCPUs (AMD EPYC), summing to 45 min.", "r²SCAN single point (32 atoms, 48 k-points): 47 s on 4 vCPUs (AMD EPYC).", "r²SCAN relaxation in a fixed cell, 4 runs (6 k-points, cell with vacuum): from 55 s (64 atoms, 12 steps) to 4.0 min (192 atoms, 7 steps) on 16 vCPUs (AMD EPYC), summing to 7.8 min.", "r²SCAN single point with band energies, 2 runs (cell with vacuum): 2.0 min (96 atoms, 12 k-points, bands at 14 k-points) and 7.7 min (192 atoms, 8 k-points, bands at 17 k-points) on 16 vCPUs (AMD EPYC).", "r²SCAN single point with band energies, 2 runs (32 atoms, bands at 1 k-point): 17 s (18 k-points) and 18 s (24 k-points) on 4 vCPUs (AMD EPYC).", "HSE06 single point with band energies (32 atoms, 18 k-points, bands at 5 k-points): 47 s on 16 vCPUs (AMD EPYC).", "HSE06 single point (128 atoms, 4 k-points, cell with vacuum): 54 min on 32 vCPUs (AMD EPYC).", "HSE06 single point (64 atoms, 4 k-points, cell with vacuum): 13 min on 16 vCPUs (AMD EPYC).", "Together these used 61 vCPU-hours.", "These runs were for 4 cuts of its faces together."]}}